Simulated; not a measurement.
{"formula": "MnNi2PtN", "space_group": "P4/mmm", "property": "magnetic ground state among collinear orders", "method": {"name": "r²SCAN", "program": "dft", "known_error": "On metals of V to Ni other than oxides and halides in our tests, it told rightly whether a magnet has a net moment or is an antiferromagnet in 82 of 96, made strong magnets' net moments 14% too large on average, and gave moments to 13 of 22 that have no magnetic order. Its competing phases and elements may have used any of our builds. Put on one zero, their energies agreed within 0.13 meV per atom in nine of ten, but about one magnetic run in fifty ended in another state."}, "notes": ["The moments are spins alone, and a site's is that within a sphere whose radius is about 0.4 of its atom's shortest bond.", "The values with spin–orbit coupling rest on a further run, with no atom moved and the spins started along c. All the others leave it out.", "Moments that are too large can reverse the polarisation's sign, as they do in iron.", "In our tests r²SCAN made most magnetic metals' net moments too large, a few by over half. A weak moment can be several times too large, and even a large one may not be real."], "caution": "Some of these results are doubtful; see the notes after them.", "values": {"magnetic_order": "ferrimagnetic", "kind_of_order_is_decided_in_this_method": true, "net_moment_μB_per_formula_unit": 0.65, "magnetisation_T": 0.13, "site_moments_μB": {"Mn": [3.21, -3.24], "Ni": [0.56, 0.31, -0.03], "Pt": 0.13, "N": [0.09, -0.09]}, "spin_polarisation_at_fermi_level_percent": -27, "with_spin_orbit": {"sizes_of_spin_moments_μB": {"Mn": 3.21, "Ni": {"from": 0.16, "to": 0.32}}, "net_spin_moment_μB_per_formula_unit": 0.16}, "without_it_on_the_same_k_points": {"sizes_of_spin_moments_μB": {"Mn": 3.23, "Ni": {"from": 0.1, "to": 0.53}}, "net_spin_moment_μB_per_formula_unit": 0.59}, "list_of_orders": [{"order": "the ground state's order (spins opposed in half of the Mn–Mn pairs at 3.80 Å and none at 3.91 Å)", "energy_meV_per_magnetic_atom": -14.4}, {"order": "parallel spins", "energy_meV_per_magnetic_atom": 0}, {"order": "spins opposed in half of the Mn–Mn pairs at 3.80 Å and all at 3.91 Å", "energy_meV_per_magnetic_atom": 13.7}, {"order": "spins opposed in all of the Mn–Mn pairs at 3.80 Å and none at 3.91 Å", "energy_meV_per_magnetic_atom": 50}]}, "structure": {"cell": {"a": 3.794, "c": 3.914}, "sites": [["Mn", "1a", 0, 0, 0], ["Ni", "2e", 0, 0.5, 0.5], ["Pt", "1c", 0.5, 0.5, 0], ["N", "1b", 0, 0, 0.5]], "relaxed_in": "r²SCAN", "starting_structure": "a calculated one from the Alexandria database"}, "ground_state": {"method": "r²SCAN", "program": "dft", "energy_above_hull_meV_per_atom": 0}, "notes_on_the_results": {"notes": ["By their coarse meshes of k-points, the list's energies can be several meV off.", "The polarisation is averaged over about 0.1 eV, and is negative since it favours the minority spin.", "Spins are parallel out to 2.73 Å, and opposed in half of the Mn–Mn pairs at 3.79 Å and in none of the Ni–Ni pairs at 3.79 Å. That leaves out the Ni atoms with smaller moments. The pairs that N bridges at over 140° are Ni–N–Ni at 3.79 Å (180°), all parallel; and Mn–N–Mn at 3.91 Å (180°), all parallel.", "This is the lowest state found from seven collinear starts. The list's distances and energies, per magnetic atom, are from rougher runs with fewer k-points, on the structure relaxed from parallel spins. With the two compared states relaxed and with the full k-points, this state lies 13.7 meV per magnetic atom below parallel spins. The list leaves out further states, from +73 up. The atoms that count as magnetic here are all of the Mn and 1/4 of the Ni."]}}